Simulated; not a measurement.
{"formula": "AgPdNpO6", "space_group": "C2/c", "property": "magnetic ground state among collinear orders", "method": {"name": "r²SCAN", "program": "dft", "known_error": "On compounds of Ce, Yb and the actinides in our tests, it told rightly whether a magnet has a net moment or is an antiferromagnet in 29 of 41, and gave moments to 30 of 43 that have no magnetic order."}, "notes": ["The moments are spins alone, and a site's is that within a sphere whose radius is about 0.4 of its atom's shortest bond.", "A label such as O3 counts that element's sites, in the structure's order.", "The values with spin–orbit coupling rest on a further run, with no atom moved and the spins started along c. All the others leave it out. A small change in an actinide's spin doesn't show that the coupling matters little.", "The polarisation is averaged over about 0.1 eV.", "A partly filled 5f shell has several states in r²SCAN, and a calculation can end in one that is up to 0.1 eV per atom above the lowest, with another gap and another ranking of the magnetic orders. An order of the 5f electrons can distort a crystal far more here than it really does: in our tests it strained a cubic one by 3.5%.", "The moments on neptunium are the spins alone, without the orbital moment, which opposes the spin and is usually as large or larger. The real moments on neptunium, and their order, may be quite different, or they may vanish.", "Without a U, r²SCAN can turn an insulating oxide or halide with moments into a metal.", "r²SCAN can give a metal moments that are too large, or that the real one lacks, and can choose the wrong order."], "caution": "Some of these results are doubtful; see the notes after them.", "structure": {"cell": {"a": 5.172, "b": 9.426, "c": 9.661, "beta": 91.93}, "sites": [["Ag", "4a", 0, 0, 0], ["Pd", "4e", 0, 0.3625, 0.25], ["Np", "4e", 0, 0.691, 0.25], ["O", "8f", 0.1609, 0.4816, 0.8634], ["O", "8f", 0.1818, 0.2075, 0.3591], ["O", "8f", 0.1869, 0.1504, 0.8674]], "relaxed_in": "r²SCAN", "starting_structure": "a calculated one from the Alexandria database"}, "values": {"magnetic_order": "ferromagnetic", "kind_of_order_is_decided_in_this_method": true, "net_moment_μB_per_formula_unit": 1.85, "magnetisation_T": 0.18, "site_moments_μB": {"Ag": 0.33, "Pd": 0.05, "Np": 1.03, "O3": 0.05, "O1": 0.05}, "spin_polarisation_at_fermi_level_percent": 19, "with_spin_orbit": {"sizes_of_spin_moments_μB": {"Ag": 0.04, "Np": 0.92}, "net_spin_moment_μB_per_formula_unit": 1.06}, "without_it_on_the_same_k_points": {"sizes_of_spin_moments_μB": {"Ag": 0.33, "Np": 1.03}, "net_spin_moment_μB_per_formula_unit": 1.84}, "list_of_orders_from_another_structure_or_filling": [{"order": "parallel spins", "energy_meV_per_magnetic_atom": 0}, {"order": "spins opposed in 2/3 of the Np–Np pairs at 5.29 Å and 2/3 at 5.68 Å", "energy_meV_per_magnetic_atom": 1.4}, {"order": "spins opposed in 2/3 of the Np–Np pairs at 5.29 Å and 1/3 at 5.68 Å", "energy_meV_per_magnetic_atom": 15.5}, {"order": "spins opposed in none of the Np–Np pairs at 5.29 Å and all at 5.68 Å", "energy_meV_per_magnetic_atom": 17.5}]}, "ground_state": {"method": "r²SCAN", "program": "dft", "energy_above_hull_meV_per_atom": 69}, "notes_on_the_results": {"notes": ["By their coarse meshes of k-points, the list's energies can be several meV off.", "The runs in the list of orders had another structure, spin state or filling of the orbitals than the ground state, so their energies don't measure the coupling of its spins.", "The crystal's relaxation began in space group P-31c with 18 atoms in the primitive cell, and didn't keep that symmetry.", "This is the lowest state found from 17 collinear starts. The list's distances and energies, per Np, are from rougher runs with fewer k-points, on the structure to which parallel spins first relaxed. With the two compared states relaxed and with the full k-points, the best other state lies 6.0 meV per Np higher. The list leaves out further states, from +11.1 up.", "Parallel spins gain 71 meV per Np on leaving the crystal's symmetry, under which the electrons share a degenerate level's orbitals equally. That comes from filling some of those orbitals rather than others, together with the distortion, and mostly from the filling if the atoms hardly move.", "Spin–orbit coupling, which the search of orders leaves out, splits an f shell's levels by itself, so the real crystal may gain nothing by distorting.", "It isn't a half-metal: the majority spin has a gap of 0.91 eV, but the Fermi level lies 0.06 eV below it. r²SCAN puts the filled 5f levels of neptunium too high and the empty ones too low, which can close a gap, and then makes its magnetic order and spin polarisation unreliable.", "Spin–orbit coupling takes the ground state's density of states at the Fermi level from 0.23 to 0.30 per eV per atom."]}}